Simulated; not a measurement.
{"formula": "Zr2Cu3Zn", "space_group": "P6_3/mmc", "property": "optical response and colour of a metal", "method": {"name": "r²SCAN", "program": "dft", "known_error": "In our tests on 21 metals, its reflectance near 633 nm missed the measured one by 4 percentage points in the median, but by 19 to 28 in copper, TiN and AuAl₂, and in an earlier test by 38 in VN."}, "notes": ["The spectrum is that of independent particles, without local fields or spin–orbit coupling. The free electrons' damping isn't calculated, but taken as 0.1 eV. The transitions between bands are smeared by 0.1 eV, and their lifetimes, which would smooth peaks and dips, are left out.", "A reflectance is a flat surface's at normal incidence, and the colour is that of its mirror reflection in daylight. They and ε are means over polarisations. The film is free-standing and has that mean ε, and the sunlight is AM1.5G. The sphere is far smaller than the wavelength, and a value for a range is a mean over photon energy.", "r²SCAN puts the filled d bands of Cu too high, so any transitions from them begin too low, in a true metal by some tenths of an eV. These are the figures of the magnetic order that is given, and can change much with that order. The plasma energy and colour can be far off if the moments are false.", "The lowest plasmon is taken as the first energy at which ε₁ rises through zero with an ε₂ under 2, or under 5 if that zero is sharp. The strongest peak of energy loss can lie far higher. Over 8 eV ε₁ often grazes zero, so the plasmon can be many eV wide, and another zero could have counted. Its energy hasn't been tested against measurement.", "The remaining notes are on the crystal's structure and ground state.", "r²SCAN can give a metal moments that are too large, or that the real one lacks, and can choose the wrong order."], "values": {"unscreened_plasma_energy_of_free_electrons_eV": 3.61, "polarisation_of_plasmon_and_onset": "none, as they are those of the mean ε", "lowest_plasmon_eV": 15.05, "interband_onset_eV": null, "reflectance_percent": {"450 nm": 55, "550 nm": 59, "633 nm": 62, "650 nm": 62}, "permittivity_at_633_nm": {"ε1": -7.4, "ε2": 21}, "interband_ε2": {"0.5 eV": 65, "0.75 eV": 65, "1 eV": 51, "1.25 eV": 37, "1.5 eV": 30, "2 eV": 21, "3 eV": 11, "5 eV": 7.7}, "plasmonic_quality_−ε1/ε2_at_633_nm": 0.35, "colour_CIELAB": {"L*": 82, "a*": 1, "b*": 4, "C*": 4}, "sunlight_absorbed_by_an_opaque_piece_percent": 37, "daylight_through_a_10_nm_film_percent": 24, "width_of_hyperbolic_range_eV": 0.0, "absorption_of_a_small_sphere_in_water_um2_per_um3": {"400 to 700 nm": 18, "700 to 1350 nm": 4.3}, "mean_interband_ε2_from_800_to_2500_nm": 49}, "structure": {"cell": {"a": 5.122, "c": 8.145}, "sites": [["Zr", "4f", "1/3", "2/3", 0.0562], ["Cu", "6h", 0.831, 0.662, 0.25], ["Zn", "2a", 0, 0, 0]], "relaxed_in": "r²SCAN", "starting_structure": "a calculated one from the Alexandria database"}, "ground_state": {"method": "r²SCAN", "program": "dft", "energy_above_hull_meV_per_atom": 55, "magnetic_order": "ferromagnetic"}, "notes_on_the_results": {"notes": ["The mean ε₁ first rises through zero at 0.67 eV, but with an ε₂ of 68 that is too damped to count as a plasmon. The lowest zero that is sharp, or has little loss, is the plasmon at 15.05 eV.", "Up to 8 eV, the mean ε₂ of the transitions between bands has a local peak of 7.8 at 7.1 eV. It is already over 1 at 0.3 eV, the lowest energy that is looked at, so no onset is given. A clear window, in which it stays under 1 just above the plasmon, is looked for only where the plasmon lies under 5 eV.", "At 633 nm, depending on the polarisation, it reflects 65% across c and 57% along c, a contrast of 8 points.", "The absorption of a small sphere of it in water has no strong, clear peak between 0.5 and 5 eV, but rises to 67 μm² per μm³ by 5 eV. The sphere's plasmon needs ε₁ near −3.5 and a small ε₂.", "From 5.78 eV to 6.43 eV, ε₁ is negative for one polarisation and positive for another, and that is the widest of several such stretches. But to count as hyperbolic it has to be larger in size than ε₂ in both, and no such range is 0.05 eV wide. Within that stretch it comes nearest at 6.13 eV, where ε is −0.98 + 4.4i across c and 1.3 + 5.8i along c."]}, "run_times": {"this_property": ["r²SCAN single point with independent-particle optics (12 atoms, 600 k-points, 175 bands, k·p interpolation between the k-points, spin-polarised): 48 s on 16 vCPUs (AMD EPYC)."]}}